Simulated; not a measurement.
{"formula": "YFe6Ga6", "space_group": "Immm", "property": "relaxed structure and formation energy", "method": {"name": "r²SCAN", "program": "dft", "known_error": "On magnetic metals in our tests, it missed measured formation enthalpies by 0.08 eV per atom and volumes by 2% on average. Its competing phases and elements may have used one too. Put on one zero, their energies agreed within 0.13 meV per atom in nine of ten, but about one magnetic run in fifty ended in another state."}, "notes": ["A learned potential took the relaxation's first steps, and DFT finished it. No distortion of lower symmetry was looked for, except any that an order of spins or orbitals brings, so the crystal may be unstable against one.", "The hull is built from a list of measured and predicted phases of these elements, in the same method. Most of those were relaxed by a learned potential and then loosely by DFT, which in a few left the potential's cell as it was.", "In our tests the cohesive energies of 22 transition metals missed by 0.4 eV per atom on average, and a compound carries its elements' errors in proportion.", "The states at the Fermi level are averaged over about 0.1 eV.", "A label such as Fe1 counts that element's sites, in the structure's order.", "Our list of phases has no other structure of this formula, so none was compared.", "r²SCAN puts the magnetic metals Cr, Fe and Co too low in energy beside many of their compounds, so one that has been made can seem unstable, most of all where that element is among its competing phases. In our tests, the formation energies of CoSb, Co₂P, Zr₂Co, HfCo₂, FeGe, FeSi and Cr₃Si lay about 0.1 to 0.2 eV per atom above measured ones, but those of Pt's alloys with Cr or Fe (CrPt₃, FePt, FePt₃ and Fe₃Pt) lay about as far below.", "r²SCAN can give a metal moments that are too large, or that the real one lacks, and can choose the wrong order."], "structure": {"cell": {"a": 5.009, "b": 8.553, "c": 8.627}, "sites": [["Y", "2a", 0, 0, 0], ["Fe", "4h", 0, 0.2579, 0.5], ["Fe", "8k", 0.25, 0.25, 0.25], ["Ga", "4g", 0, 0.3338, 0], ["Ga", "4i", 0, 0, 0.3459], ["Ga", "4j", 0.5, 0, 0.1884]], "relaxed_in": "r²SCAN", "before_relaxation": {"source": "a calculated one from the Materials Project", "space_group": "Immm", "cell": {"a": 5.05, "b": 8.537, "c": 8.689}, "sites": [["Y", "2a", 0, 0, 0], ["Fe", "4h", 0, 0.255, 0.5], ["Fe", "8k", 0.25, 0.25, 0.25], ["Ga", "4g", 0, 0.3341, 0], ["Ga", "4i", 0, 0, 0.3436], ["Ga", "4j", 0.5, 0, 0.1815]]}}, "values": {"formation_energy_eV_per_atom": -0.277, "energy_above_hull_meV_per_atom": 0, "cohesive_energy_eV_per_atom": 4.06, "band_gap_eV": 0.0, "states_at_fermi_level_per_eV_per_atom": 0.42, "unenhanced_sommerfeld_coefficient_mJ_per_K2_per_mol_of_atoms": 0.99, "density_g_per_cm3": 7.57, "volume_Å3_per_atom": 14.22, "magnetic_order": "ferromagnetic", "kind_of_order_is_decided_in_this_method": true, "net_moment_μB_per_formula_unit": 13.13, "dimensions_of_bonding": 3, "is_polar": false, "nearest_neighbours_Å": {"Fe–Fe": 2.49, "Fe–Ga": 2.53, "Y–Ga": 2.85}, "neighbours": {"Y": "8 Ga (2 at 2.85, 2 at 2.98 and 4 at 2.99 Å) and 12 Fe (4 at 3.25 and 8 at 3.29 Å)", "Fe1": "4 Fe at 2.49 Å, 6 Ga (2 at 2.58, 2 at 2.62 and 2 at 2.63 Å) and 2 Y at 3.25 Å [distorted icosahedron]", "Fe2": "4 Fe (2 at 2.49 and 2 at 2.50 Å), 6 Ga (2 at 2.53, 2 at 2.59 and 2 at 2.61 Å) and 2 Y at 3.29 Å [icosahedron]", "Ga1": "6 Fe (4 at 2.59 and 2 at 2.62 Å), 7 Ga (1 at 2.84, 2 at 3.04 and 4 at 3.17 Å) and 1 Y at 2.85 Å", "Ga2": "6 Fe (2 at 2.58 and 4 at 2.61 Å), 7 Ga (1 at 2.66, 2 at 2.85 and 4 at 3.17 Å) and 1 Y at 2.98 Å", "Ga3": "6 Fe (4 at 2.53 and 2 at 2.63 Å), 5 Ga (2 at 2.85, 2 at 3.04 and 1 at 3.25 Å) and 2 Y at 2.99 Å"}, "lowest_mixture_of_other_formulas": [{"formula": "YFe5Ga7", "space_group": "Imm2", "share_of_atoms": 0.6, "formation_energy_eV_per_atom": -0.271, "structure_is_from": "Alexandria"}, {"formula": "Fe3Ga", "space_group": "Pm-3m", "share_of_atoms": 0.308, "formation_energy_eV_per_atom": -0.126, "structure_is_from": "the Materials Project"}, {"formula": "YGa2", "space_group": "P6/mmm", "share_of_atoms": 0.092, "formation_energy_eV_per_atom": -0.773, "structure_is_from": "the Materials Project"}], "energy_above_that_mixture_meV_per_atom": -4}, "measured": ["Measured on YFe6Ga6 (alloy, I4/mmm): saturation moment per atom 0.6615 μB (magnetization)."], "notes_on_the_results": {"notes": ["The formation energy is relative to hcp Y (ferromagnetic in r²SCAN, unlike the real metal; the moments lower it by about 40 meV per atom), ferromagnetic bcc Fe and α-Ga.", "The relaxed crystal is itself among the listed phases, one from the Materials Project, and the Materials Project or the COD lists a sample in its space group."]}, "run_times": {"relaxation_and_ground_state": ["r²SCAN single point, 2 runs (13 atoms): 10 s (256 k-points, light settings) and 14 s (45 k-points, spin-polarised) on 4 vCPUs (AMD EPYC).", "r²SCAN single point, 16 runs (spin-polarised): from 10 s (13 atoms, 256 k-points, light settings) to 2.6 min (52 atoms, 144 k-points) on 16 vCPUs (AMD EPYC), summing to 10 min.", "r²SCAN relaxation, 6 runs (spin-polarised): from 24 s (13 atoms, 256 k-points, 6 steps) to 2.0 min (52 atoms, 60 k-points, 5 steps) on 16 vCPUs (AMD EPYC), summing to 5.2 min.", "r²SCAN single point with band energies (13 atoms, 576 k-points, bands at 228 k-points, spin-polarised): 40 s on 16 vCPUs (AMD EPYC).", "Together these used 4.3 vCPU-hours."]}}